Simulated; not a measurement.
{"formula": "KCaHfSbO6", "space_group": "F-43m", "property": "electric field gradients and quadrupole couplings", "method": {"name": "r²SCAN", "program": "dft", "known_error": "In our tests on 74 crystals, 83 quadrupole couplings of various elements lay typically 10% from the measured ones, and within 25% four times in five, though small ones can be far off."}, "notes": ["The gradients are for atoms at rest. Vzz is the tensor's principal value of largest size. A coupling is the size of eQVzz/h, for the isotope's tabulated quadrupole moment Q (Stone, IAEA, INDC(NDS)-0833, 2021).", "Spin–orbit coupling is left out, which can move the gradients at and beside Hf and Sb. In our tests it moved some heavy elements' by next to nothing, and Bi's in Bi₂Se₃ by over half.", "The remaining notes are on the crystal's structure and ground state.", "The gap in r²SCAN is typically 20 to 30% too narrow, by our tests."], "values": {"sites": {"K": {"Vzz_1e21_V_per_m2": 0.0}, "Ca": {"Vzz_1e21_V_per_m2": 0.0}, "Hf": {"Vzz_1e21_V_per_m2": 0.0}, "Sb": {"Vzz_1e21_V_per_m2": 0.0}, "O": {"Vzz_1e21_V_per_m2": 7.23, "asymmetry": 0.66, "Vzz_axis": "along ⟨100⟩ (along its bonds to Hf and Sb)", "isotope": "17O", "quadrupole_coupling_size_MHz": 4.48, "highest_NQR_line_MHz": 1.25}}}, "structure": {"cell": {"a": 8.041}, "sites": [["K", "4a", 0, 0, 0], ["Ca", "4b", 0.5, 0.5, 0.5], ["Hf", "4c", 0.25, 0.25, 0.25], ["Sb", "4d", 0.75, 0.75, 0.75], ["O", "24g", 0.5055, 0.25, 0.25]], "relaxed_in": "r²SCAN", "starting_structure": "a calculated one from the Alexandria database"}, "ground_state": {"method": "r²SCAN", "program": "dft", "energy_above_hull_meV_per_atom": 37, "magnetic_order": "none"}, "notes_on_the_results": {"notes": ["By Löwdin's projections, O's p orbital along the axis of Vzz holds 1.56 electrons, and the two across it 1.78 each on average. These counts move charge from anions to cations, so they compare only between sites with like neighbours, and to about 0.03 electron. In our tests such counts followed large changes of a gradient, but not always those of about 10%."]}, "run_times": {"this_property": ["r²SCAN single point with electric field gradients (10 atoms, 7×7×7 k-mesh): 4 s on 4 vCPUs (AMD EPYC).", "r²SCAN single point (10 atoms, 7×7×7 k-mesh): 4 s on 4 vCPUs (AMD EPYC).", "Together these used 32 vCPU-seconds."]}}